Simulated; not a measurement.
{"formula": "Sb2O3", "space_group": "Pccn", "property": "point defect", "of": {"defect": "Cl on O's site", "site": ["O", "8e", 0.152, 0.0592, 0.8567]}, "method": {"name": "HSE06 supercell at one k-point, with the atoms held where r²SCAN left them after a search in PBEsol, and corrected for its size", "program": "VASP 6.6.1, with our DFT code for the band gap and the permittivities, and pydefect 0.10.1 for the correction", "known_error": "Twenty donors' levels were 0.13 eV from measured ones on average, but the eight deeper than 0.1 eV were 0.3 off and the worst 1.2."}, "notes": ["VASP then ran HSE06 on four of the defect's structures and on the perfect cell, with the atoms held. Those are the states that were stable in r²SCAN or might become so, and the hybrid hasn't tested any other charge. The valence-band top is the perfect cell's highest level, moved by r²SCAN's step from its k-point to the true top, and the gap of 3.2 eV is HSE06's by our DFT code. These values leave out spin–orbit coupling, which hardly changes the ground state's gap.", "Only the nearest neighbours are listed, so longer bonds may be left out.", "The remaining notes are on the crystal's structure and ground state.", "The gap in r²SCAN is typically 20 to 30% too narrow, by our tests."], "caution": "Some of these results are doubtful; see the notes after them.", "values": {"host_band_gap_eV": 3.19, "stable_charges": [1, -1], "further_charges_may_be_stable": true, "transition_levels": [{"charges": "+1/-1", "above_valence_band_eV": 2.55, "below_conduction_band_eV": 0.65}]}, "structure": {"cell": {"a": 5.029, "b": 12.519, "c": 5.438}, "sites": [["Sb", "8e", 0.0465, 0.1274, 0.1786], ["O", "4c", 0.25, 0.25, 0.5247], ["O", "8e", 0.152, 0.0592, 0.8567]], "relaxed_in": "r²SCAN", "starting_structure": "a measured one from the Crystallography Open Database"}, "ground_state": {"method": "r²SCAN", "program": "our DFT code", "energy_above_hull_meV_per_atom": 0, "magnetic_order": "none"}, "notes_on_the_results": {"notes": ["Charges from +1 to −1 were calculated, in a supercell of 80 atoms whose images lie 10.9 Å apart. There, at one mean-value k-point, away from Γ, VASP relaxed twelve defect structures with PBEsol, and then, with r²SCAN, the best at each charge that the defect held. A relaxation stops, often at its first step in the second functional, once it is predicted to gain under 4 meV more in the first or 8 meV in the second, and that gain is counted. One that runs out of steps may have up to 50 meV left. The size correction (after Kumagai and Oba) uses a static permittivity taken as 13 to over 200 by axis. In our DFT code's perturbation theory with r²SCAN a polar vibration is too near zero in frequency to fix the permittivity, and that vibration is taken as real and very soft. Of two sites it is on the one that is lowest at a charge of +1, by 0.24 eV in PBEsol. Its other charges were started only there, and on another site its levels may differ.", "As the Fermi level rises through the gap, the defect's charge goes from +1 to −1. (+1/−1) lies 2.55 eV above the valence-band top and 0.65 eV below the conduction-band bottom. It takes more than one electron at once, but there the charge 0 lies 0.00 eV higher, so near that a negative U isn't shown.", "Counting from the valence-band top, the study from r²SCAN's energies, in the same gap, has (+1/0) at 2.21 eV; (0/−1) unsettled at 2.69 eV. That study's energy at a charge of 0 isn't plain r²SCAN's, whose self-interaction tends to spread a carrier. The trapped electron's energy is taken from its orbital, as calculated in the same structure without that carrier. Not all of that study's levels are settled.", "At a charge of +1, it has 3 Sb at 2.46 to 2.93 Å and 2 O at 2.90 to 2.97 Å, where O had 3 Sb at 1.99 to 2.55 Å and 2 O at 2.60 to 2.64 Å, and lies 0.3 Å off the site. At a charge of −1, it has 3 Sb at 2.56 to 3.01 Å and 3 O at 2.89 to 3.04 Å, where O had 3 Sb at 1.99 to 2.55 Å and 3 O at 2.60 to 2.89 Å, and lies 0.3 Å off the site, and one Sb atom has moved 1.0 Å away from the defect's site.", "With self-interaction taken out, the study in r²SCAN traps an electron 0.99 eV from the conduction-band bottom, at a charge of 0. Methods can differ by half an eV or more on such a carrier, even on one structure.", "HSE06 often makes so wide a gap too narrow, by a few tenths of an eV or, in the widest, by over 2 eV, so levels may lie further from one edge or both than is given, and one just inside the true gap may be missed.", "Another form of this crystal is 2 meV per atom lower, so this one may be unstable to a distortion that this supercell can't hold.", "The remaining notes are on the crystal's structure and ground state.", "The crystal's relaxation moved far from the starting structure."]}, "run_times": {"this_property": ["Our DFT code, r²SCAN single point, 2 runs (20 atoms): 8 s (36 k-points) and 15 s (120 k-points) on 4 vCPUs (AMD EPYC).", "Our DFT code, HSE06 single point (20 atoms, 36 k-points): 53 s on 16 vCPUs (AMD EPYC).", "Our DFT code, r²SCAN single point with band energies (20 atoms, 64 k-points, bands at 4 k-points): 12 s on 4 vCPUs (AMD EPYC).", "Our DFT code, r²SCAN DFPT Γ-point phonons, permittivity and Born charges with their ground state (20 atoms, 48 k-points, further k-points of its own for the field's response): 69 s on 16 vCPUs (AMD EPYC).", "Our DFT code, r²SCAN DFPT Γ-point phonons with their ground state (20 atoms, 160 k-points): 1.7 min on 16 vCPUs (AMD EPYC).", "pydefect, finite-size charge corrections, 19 runs: 3 to 5 s each on 4 vCPUs, summing to 75 s.", "Its runs, timed or not, include those on the perfect crystal, and the semilocal search for the defect's structures."]}}